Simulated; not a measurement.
{"formula": "Sc2Pt2CuZn", "space_group": "Ibam", "property": "plasma frequency and Fermi velocity", "method": {"name": "r²SCAN", "program": "The DFT code and BoltzTraP2 26.3.1", "known_error": "In our tests on 28 metals, its plasma frequencies missed the measured ones by 13% in the median and were mostly too high, most of all in the magnets Fe and FeSn, at 1.7 and 2.6 times the measured."}, "notes": ["BoltzTraP2 interpolated the bands from 1129 irreducible k-points. The sums over the Fermi surface are at 300 K, without spin–orbit coupling. The plasma frequency is Drude's, unscreened. All electrons are taken to have one mean free path λ, which isn't calculated. Correlations that make electrons heavier are left out."], "values": {"plasma_frequency_eV": 4.17, "rms_fermi_velocity_1e5_m_per_s": 4.77, "resistivity_times_mean_free_path_1e-16_ohm_m2": 14.3, "lowest_plasma_frequency_eV": 3.55, "highest_plasma_frequency_eV": 4.54, "resistivity_times_mean_free_path_along_best_axis_1e-16_ohm_m2": 12.3, "resistivity_times_mean_free_path_along_worst_axis_1e-16_ohm_m2": 18.2}, "structure": {"cell": {"a": 5.395, "b": 13.92, "c": 5.427}, "sites": [["Sc", "8j", 0.2435, 0.1751, 0], ["Pt", "8j", 0.2461, 0.371, 0], ["Cu", "4a", 0, 0, 0.25], ["Zn", "4b", 0.5, 0, 0.25]], "relaxed_in": "r²SCAN", "starting_structure": "a calculated one from the Alexandria database"}, "ground_state": {"method": "r²SCAN", "program": "dft", "energy_above_hull_meV_per_atom": 56, "magnetic_order": "none"}, "notes_on_the_results": {"notes": ["The plasma frequency is 4.54 eV along c, 4.36 along a and 3.55 along b, with a root mean square of 4.17. On their own k-mesh, these sums have 0.50 states per eV and atom at the Fermi level.", "The resistivity times λ is 12.3 × 10⁻¹⁶ Ω m² along c, 13.5 along a and 18.2 along b, with a harmonic mean of 14.3."]}, "run_times": {"this_property": ["r²SCAN single point with band energies, 8 runs (12 atoms, 200 k-points): from 10 s (bands at 77 k-points) to 55 s (bands at 484 k-points) on 16 vCPUs, summing to 3.3 min.", "BoltzTraP2, band interpolation and Boltzmann transport, 4 runs (12 atoms, 6 bands): from 3 s (77 irreducible k-points) to 7 s (1,129 irreducible k-points) on 4 vCPUs (AMD EPYC), summing to 18 s.", "Together these used 54 vCPU-minutes."]}}